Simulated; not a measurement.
{"formula": "C10H28Cl4N4O4", "space_group": "P-1", "property": "spin–orbit splittings at the band edges", "method": {"name": "r²SCAN with spin–orbit coupling", "program": "dft", "known_error": "In our tests on 11 semiconductors with no atom heavier than tellurium, r²SCAN's split-off energies were typically 5% under the measured ones (in Carrier and Wei, arXiv:cond-mat/0403409), while its gaps are usually too narrow, and its spin splittings have had only one test against measurement (Sakano et al., arXiv:1205.3005)."}, "notes": ["The bands, and so the gap, were made self-consistent with spin–orbit coupling, with no atom moved.", "The crystal has an inversion, which with time reversal keeps every level twofold, so no band's spins are split.", "Coordinates of k are in the reciprocal axes of the conventional cell.", "The remaining notes are on the crystal's structure and ground state.", "In a crystal of molecules, the gap in r²SCAN+rVV10 was typically 35 to 45% narrower than by G₀W₀ in our tests."], "values": {"r²SCAN_gap_without_the_coupling_eV": 5.86, "r²SCAN_gap_with_the_coupling_eV": 5.85, "valence_top_at": "zone-boundary point k = (0, 0.5, 0.5)", "conduction_bottom_at": "zone-boundary point k = (0, 0.5, 0)", "valence_spin_splitting_meV": 0, "valence_spin_splitting_coefficient_α_eV_Å": 0, "conduction_spin_splitting_meV": 0, "conduction_spin_splitting_coefficient_α_eV_Å": 0}, "structure": {"cell": {"a": 7.645, "b": 8.307, "c": 8.623, "alpha": 67.17, "beta": 68.03, "gamma": 88.73}, "sites": [["C", "2i", 0.1149, 0.1019, 0.109], ["C", "2i", 0.1272, 0.309, 0.257], ["C", "2i", 0.1426, 0.291, 0.0841], ["C", "2i", 0.3769, 0.804, 0.4417], ["C", "2i", 0.3852, 0.7636, 0.283], ["H", "2i", 0.0217, 0.9702, 0.7804], ["H", "2i", 0.038, 0.3574, 0.0327], ["H", "2i", 0.1018, 0.7843, 0.3], ["H", "2i", 0.125, 0.0957, 0.9815], ["H", "2i", 0.1367, 0.4475, 0.2363], ["H", "2i", 0.1853, 0.5753, 0.6355], ["H", "2i", 0.2283, 0.725, 0.7191], ["H", "2i", 0.2385, 0.2513, 0.3017], ["H", "2i", 0.2683, 0.8154, 0.0891], ["H", "2i", 0.2828, 0.3589, 0.9783], ["H", "2i", 0.3624, 0.6216, 0.3212], ["H", "2i", 0.3831, 0.9448, 0.4092], ["H", "2i", 0.4757, 0.1793, 0.8286], ["H", "2i", 0.4995, 0.7583, 0.4736], ["O", "2i", 0.046, 0.7888, 0.5866], ["O", "2i", 0.2681, 0.023, 0.1571], ["N", "2i", 0.2067, 0.7106, 0.6106], ["N", "2i", 0.2425, 0.839, 0.208], ["Cl", "2i", 0.1759, 0.339, 0.6331], ["Cl", "2i", 0.3509, 0.7622, 0.8711]], "relaxed_in": "r²SCAN+rVV10", "starting_structure": "a measured one from the Crystallography Open Database"}, "ground_state": {"method": "r²SCAN+rVV10", "program": "dft", "energy_above_hull_meV_per_atom": 315, "magnetic_order": "none"}, "notes_on_the_results": {"notes": ["Without the coupling, neither edge is a threefold level that lies clear of the other bands, so no split-off energy is given."]}, "run_times": {"this_property": ["r²SCAN single point, 2 runs (50 atoms): 5 s (3×3×3 k-mesh) and 17 s (100 k-points) on 16 vCPUs (AMD EPYC).", "r²SCAN single point with band energies, 3 runs (50 atoms, 3×3×3 k-mesh): from 7 s (bands at 15 k-points) to 17 s (bands at 125 k-points) on 16 vCPUs (AMD EPYC), summing to 40 s.", "r²SCAN+SOC single point with band energies (50 atoms, 3×3×3 k-mesh, with a search for the band edges over many further k-points): 17 s on 16 vCPUs (AMD EPYC).", "Together these used 21 vCPU-minutes."]}}